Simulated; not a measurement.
{"material": "amorphous SiO₂/largely crystalline HfO₂ with an oxide layer of 75% Ga and 25% La", "family": "dipole layers between amorphous silica and largely crystalline hafnia", "design": {"dopant": "Ga", "codopant": "La", "share": 25}, "added_cations_1e14_per_cm2": {"Ga": 5.44, "La": 1.81}, "method": "Learned potentials made this structure. NEP89 quenched the two films, and PET-MAD relaxed them, and then, with every mass set to 25 u, melted the middle of the stack at 5000 K, held it at 3200 K for 4.5 ps, cooled it to 1400 K in 9 ps and then to 100 K, and relaxed it. r²SCAN at 500 eV (PAW, Γ point, dipole correction) then relaxed it for up to 12 steps, towards 0.12 eV/Å. Atoms tagged 0 stayed where the potentials put them, and those tagged 2 moved as one body. The undoped stacks' and crystalline oxides' values were calculated beforehand in the DFT code, with the same PAW files. A threshold shift is the vacuum step of a blank, which is the same stack with a layer of HfO₂, less this stack's.", "check_against_measurements": "This method missed its check: for six elements, differences between mean shifts were 0.32 V off, where 0.25 was allowed and predicting no change gives 0.44. That supports a large change's direction, and not its size. The other quantities are unchecked. No measured shift was compared for Ga.", "limits": "There is no silicon channel, gate metal or fixed charge, and the layer was put at the interface by hand. The potentials have no explicit long-range electrostatics. PET-MAD's energies favour large dipoles more than r²SCAN's do, so it probably exaggerates differences between layers. The slab's free faces can set its gap. The melt's height is fixed by an assumed volume for each oxide, which the added thickness mostly repeats.", "note": "This is one small glass. Its step scatters from glass to glass by 0.6 to 1.2 V, depending on the layer, so only the mean of many is a prediction. A state's shares are as the DFT code divides it among the atoms, and another division would give other shares.", "zero_of_the_shifts": "The blank only adds HfO₂ to HfO₂, which should shift nothing, yet its vacuum step lies 0.26 ± 0.05 V from that of the stack with no layer, for an unknown cause. So the zero of these shifts is unsure by about that much, and those from the blank were mostly more negative than the measured ones. This layer's mean shift is negative from the blank and positive from the stack with no layer, so the calculation doesn't show which way it moves a threshold.", "threshold_shift_of_all_cells_V": {"mean": -0.151, "standard_error": 0.07, "cells": 128, "mean_from_the_stack_with_no_layer": 0.114}, "r2SCAN": {"vacuum_step_hafnia_less_silica_eV": -0.767, "slab_gap_eV": 4.159, "highest_filled_state_shares": {"O": 0.95, "Si": 0.0, "Hf": 0.04, "La": 0.0, "Ga": 0.0}, "lowest_empty_state_shares": {"O": 0.42, "Si": 0.02, "Hf": 0.3, "La": 0.17, "Ga": 0.09}, "threshold_shift_V": -0.523, "largest_force_left_eV_per_angstrom": 0.225, "dopants": {"Ga": {"effective_coordination_number": 4.03, "oxygen_bond_angstrom": 1.865, "share_of_its_oxygens_on_Si": 0.29, "share_of_its_oxygens_on_Hf": 0.71}, "La": {"effective_coordination_number": 5.36, "oxygen_bond_angstrom": 2.422, "share_of_its_oxygens_on_Si": 0.38, "share_of_its_oxygens_on_Hf": 0.62}}, "Si_O_Si_bridges": 42, "oxygens_on_one_Si": 12, "O_O_bonds": 0}, "structure_from_the_learned_potentials": {"cell_angstrom": [10.5, 10.5, 29.0], "elements": "O Si O Si O O O Si Si Si Si O O O O O O O Si O O O O O O O O Si Si O O O Si Si Si Si O O O O O Si O Si Si O O Si O O O Si Si Si O O Si O O O O O O O O O O Si Si O O Si O O O Hf Hf O O O O Hf Hf O O Hf O O O Hf Hf O Hf O O O O O O Hf Hf Hf O Hf Hf O O O O O O O O O Hf Hf Hf O O O O Hf Hf O O O Hf O O Hf O Hf Hf O Hf O O O O Hf O O O O La O O O Ga O O O O Ga Ga O La O Ga Ga O Ga O O", "tags": "00011100100010000111001100100010110000110000111000011111110011111011111012211122112222122111112111222211121111111112222122222211112121212212222211111111111111111111", "positions_angstrom": [[5.39, 8.342, 5.974], [2.246, 3.444, 6.057], [2.34, 6.485, 8.041], [3.588, 8.999, 11.062], [9.508, 5.413, 11.245], [6.541, 8.587, 17.077], [1.194, 2.421, 5.34], [0.856, 8.887, 6.556], [7.485, 3.657, 10.042], [4.861, 2.137, 6.672], [2.404, 6.354, 6.412], [0.125, 1.775, 7.665], [9.778, 9.305, 10.369], [1.341, 10.381, 6.118], [5.27, 7.155, 8.289], [6.27, 3.005, 6.684], [5.158, 4.375, 8.532], [3.752, 4.503, 12.838], [2.124, 0.994, 11.14], [0.362, 6.585, 14.763], [3.773, 2.955, 5.765], [7.704, 4.504, 8.568], [9.096, 8.256, 15.518], [7.204, 3.284, 15.313], [3.962, 6.274, 6.044], [1.108, 8.76, 8.153], [2.518, 8.102, 10.229], [6.443, 4.4, 7.537], [5.823, 9.786, 6.587], [7.312, 9.922, 5.998], [7.533, 0.162, 10.527], [1.628, 7.661, 5.817], [8.293, 5.315, 12.305], [8.102, 1.338, 11.518], [0.986, 2.712, 8.645], [5.941, 8.342, 9.145], [6.418, 5.698, 6.545], [5.719, 9.681, 8.216], [3.454, 0.103, 10.781], [9.915, 8.496, 12.827], [4.353, 1.982, 8.223], [0.433, 1.247, 6.161], [5.031, 0.62, 6.114], [8.786, 10.09, 6.551], [10.197, 9.783, 11.861], [5.088, 8.448, 10.576], [3.522, 8.677, 12.68], [1.553, 7.498, 9.055], [9.752, 8.802, 6.288], [9.444, 0.815, 5.699], [1.853, 4.984, 5.722], [2.825, 3.73, 11.75], [0.31, 5.097, 10.397], [4.167, 1.288, 15.869], [1.233, 10.315, 11.856], [3.684, 3.447, 10.415], [10.224, 8.028, 14.351], [6.208, 2.63, 9.966], [0.121, 3.906, 9.292], [8.699, 10.322, 8.166], [7.52, 8.263, 9.453], [7.143, 4.648, 11.293], [7.499, 6.609, 12.839], [0.466, 6.553, 9.713], [1.518, 1.695, 9.813], [2.088, 3.343, 7.656], [1.563, 4.666, 11.343], [8.393, 9.648, 9.597], [4.78, 3.05, 9.346], [8.613, 2.589, 10.559], [7.179, 1.81, 12.729], [5.295, 6.881, 6.687], [3.914, 1.272, 17.501], [7.792, 0.546, 23.656], [7.464, 9.296, 21.843], [9.986, 5.839, 19.487], [7.684, 2.502, 19.401], [0.532, 7.519, 20.034], [10.233, 0.551, 23.605], [4.935, 9.303, 21.646], [8.101, 6.362, 19.022], [2.349, 0.021, 18.215], [1.101, 4.046, 22.132], [2.541, 4.045, 23.658], [4.982, 7.551, 23.605], [8.938, 5.796, 23.232], [5.618, 8.2, 14.763], [7.792, 4.046, 23.66], [2.214, 2.296, 21.844], [0.179, 2.939, 18.438], [1.351, 7.303, 16.519], [2.994, 0.388, 15.172], [6.016, 4.192, 16.426], [6.426, 0.97, 19.966], [2.542, 0.545, 23.658], [8.015, 0.086, 15.073], [6.21, 2.813, 17.987], [3.968, 8.832, 17.738], [7.464, 2.298, 21.844], [3.686, 5.796, 23.233], [3.687, 9.295, 23.231], [6.351, 4.048, 22.133], [9.053, 9.12, 18.349], [3.064, 5.539, 19.304], [8.28, 7.493, 17.288], [2.214, 9.296, 21.843], [4.961, 5.871, 18.248], [1.196, 9.082, 17.456], [10.265, 4.05, 16.957], [1.156, 4.53, 19.611], [3.709, 0.235, 19.75], [9.168, 3.901, 19.573], [10.208, 6.645, 17.596], [3.121, 7.746, 15.424], [4.698, 2.01, 19.348], [1.1, 0.546, 22.132], [8.938, 2.297, 23.233], [10.233, 4.052, 23.602], [10.187, 2.303, 21.648], [6.13, 7.623, 20.049], [7.792, 7.546, 23.657], [1.102, 7.546, 22.13], [8.937, 9.296, 23.232], [2.542, 7.545, 23.656], [10.186, 9.306, 21.646], [10.185, 5.805, 21.646], [4.859, 7.321, 16.56], [9.699, 2.104, 14.889], [9.089, 1.672, 18.248], [4.527, 8.764, 19.673], [2.214, 5.795, 21.843], [10.237, 3.996, 14.963], [6.351, 7.546, 22.132], [6.475, 4.105, 20.08], [6.351, 0.546, 22.131], [1.631, 4.018, 14.665], [7.464, 5.796, 21.846], [10.233, 7.551, 23.602], [0.993, 0.151, 19.807], [3.687, 2.295, 23.234], [4.936, 2.302, 21.649], [4.982, 4.05, 23.604], [4.982, 0.548, 23.604], [4.935, 5.805, 21.648], [9.918, 0.157, 16.416], [1.23, 1.506, 17.472], [0.925, 9.088, 14.783], [6.94, 5.996, 16.577], [6.53, 9.643, 15.508], [3.664, 3.649, 19.435], [4.292, 2.916, 15.566], [9.386, 0.62, 12.241], [8.938, 4.505, 13.534], [10.326, 9.202, 19.657], [2.782, 9.244, 14.362], [3.262, 7.402, 20.048], [5.326, 6.722, 13.078], [4.67, 5.48, 15.301], [7.858, 1.828, 14.426], [3.378, 4.254, 14.658], [2.508, 6.056, 17.482], [6.379, 5.855, 19.483], [2.385, 2.211, 12.201], [5.575, 0.672, 15.487]]}, "structure_after_r2SCAN": {"cell_angstrom": [10.5, 10.5, 29.0], "elements": "O Si O Si O O O Si Si Si Si O O O O O O O Si O O O O O O O O Si Si O O O Si Si Si Si O O O O O Si O Si Si O O Si O O O Si Si Si O O Si O O O O O O O O O O Si Si O O Si O O O Hf Hf O O O O Hf Hf O O Hf O O O Hf Hf O Hf O O O O O O Hf Hf Hf O Hf Hf O O O O O O O O O Hf Hf Hf O O O O Hf Hf O O O Hf O O Hf O Hf Hf O Hf O O O O Hf O O O O La O O O Ga O O O O Ga Ga O La O Ga Ga O Ga O O", "tags": "00011100100010000111001100100010110000110000111000011111110011111011111012211122112222122111112111222211121111111112222122222211112121212212222211111111111111111111", "positions_angstrom": [[5.39, 8.342, 5.974], [2.246, 3.444, 6.057], [2.34, 6.485, 8.041], [3.595, 9.028, 11.01], [9.49, 5.373, 11.216], [6.443, 8.724, 16.943], [1.194, 2.421, 5.34], [0.856, 8.887, 6.556], [7.5, 3.647, 10.048], [4.861, 2.137, 6.672], [2.404, 6.354, 6.412], [0.125, 1.775, 7.665], [9.815, 9.327, 10.295], [1.341, 10.381, 6.118], [5.27, 7.155, 8.289], [6.27, 3.005, 6.684], [5.158, 4.375, 8.532], [3.74, 4.534, 12.747], [2.147, 1.002, 11.111], [0.35, 6.602, 14.653], [3.773, 2.955, 5.765], [7.704, 4.504, 8.568], [8.963, 8.314, 15.275], [7.041, 3.483, 15.056], [3.962, 6.274, 6.044], [1.108, 8.76, 8.153], [2.542, 8.109, 10.192], [6.443, 4.4, 7.537], [5.823, 9.786, 6.587], [7.312, 9.922, 5.998], [7.547, 0.141, 10.532], [1.628, 7.661, 5.817], [8.308, 5.337, 12.312], [8.145, 1.332, 11.488], [0.986, 2.712, 8.645], [5.941, 8.342, 9.145], [6.418, 5.698, 6.545], [5.719, 9.681, 8.216], [3.476, 0.127, 10.712], [9.949, 8.46, 12.691], [4.353, 1.982, 8.223], [0.433, 1.247, 6.161], [5.031, 0.62, 6.114], [8.786, 10.09, 6.551], [10.232, 9.778, 11.791], [5.097, 8.454, 10.562], [3.519, 8.699, 12.601], [1.553, 7.498, 9.055], [9.752, 8.802, 6.288], [9.444, 0.815, 5.699], [1.853, 4.984, 5.722], [2.811, 3.732, 11.697], [0.302, 5.099, 10.386], [4.127, 1.321, 15.583], [1.271, 10.308, 11.812], [3.638, 3.445, 10.348], [10.179, 8.022, 14.237], [6.206, 2.638, 9.971], [0.121, 3.906, 9.292], [8.699, 10.322, 8.166], [7.522, 8.256, 9.439], [7.163, 4.602, 11.33], [7.507, 6.676, 12.707], [0.464, 6.565, 9.722], [1.511, 1.692, 9.801], [2.088, 3.343, 7.656], [1.554, 4.675, 11.323], [8.398, 9.639, 9.587], [4.786, 3.046, 9.34], [8.637, 2.56, 10.493], [7.23, 1.86, 12.665], [5.295, 6.881, 6.687], [4.052, 1.236, 17.214], [7.898, 0.504, 23.261], [7.57, 9.254, 21.448], [10.111, 5.63, 18.962], [7.744, 2.44, 19.087], [0.647, 7.393, 19.599], [10.339, 0.509, 23.21], [5.041, 9.26, 21.252], [8.198, 6.199, 18.67], [2.465, 0.031, 17.9], [1.208, 4.004, 21.736], [2.647, 4.003, 23.263], [5.088, 7.509, 23.21], [9.044, 5.754, 22.836], [5.639, 8.248, 14.571], [7.898, 4.004, 23.265], [2.321, 2.254, 21.449], [0.332, 2.663, 18.558], [1.389, 7.356, 16.402], [2.878, 0.382, 15.07], [5.895, 4.281, 16.276], [6.489, 0.877, 19.599], [2.648, 0.503, 23.263], [7.95, 0.272, 15.069], [6.287, 2.761, 17.65], [3.862, 8.851, 17.421], [7.57, 2.256, 21.449], [3.792, 5.754, 22.838], [3.793, 9.253, 22.836], [6.458, 4.006, 21.738], [9.041, 9.128, 18.128], [3.136, 5.559, 19.179], [8.23, 7.584, 17.107], [2.32, 9.254, 21.448], [4.952, 5.843, 17.987], [1.127, 9.107, 17.359], [10.442, 4.113, 17.209], [1.272, 4.352, 19.526], [3.771, 0.24, 19.443], [9.204, 3.792, 19.421], [10.118, 6.703, 17.17], [3.093, 7.712, 15.2], [4.779, 2.022, 19.048], [1.207, 0.504, 21.737], [9.044, 2.255, 22.838], [10.339, 4.01, 23.207], [10.293, 2.261, 21.252], [6.308, 7.607, 19.646], [7.899, 7.504, 23.262], [1.208, 7.504, 21.735], [9.043, 9.254, 22.837], [2.648, 7.503, 23.261], [10.292, 9.263, 21.251], [10.291, 5.763, 21.251], [4.877, 7.359, 16.305], [9.613, 2.346, 14.967], [9.203, 1.557, 18.079], [4.748, 8.829, 19.264], [2.32, 5.753, 21.448], [10.223, 4.219, 15.136], [6.457, 7.504, 21.737], [6.492, 4.041, 19.702], [6.457, 0.504, 21.736], [1.546, 4.084, 14.608], [7.57, 5.753, 21.45], [10.339, 7.509, 23.207], [1.026, 0.255, 19.482], [3.793, 2.253, 22.838], [5.043, 2.26, 21.254], [5.088, 4.008, 23.209], [5.089, 0.506, 23.209], [5.041, 5.763, 21.253], [9.955, 0.229, 16.196], [1.336, 1.551, 17.205], [0.878, 9.094, 14.676], [6.822, 6.124, 16.342], [6.48, 9.746, 15.328], [3.747, 3.651, 19.068], [4.196, 2.958, 15.379], [9.431, 0.612, 12.21], [8.976, 4.665, 13.601], [10.499, 9.127, 19.25], [2.731, 9.248, 14.224], [3.504, 7.473, 19.735], [5.336, 6.738, 12.907], [4.584, 5.538, 15.137], [7.831, 2.0, 14.377], [3.287, 4.327, 14.542], [2.372, 6.034, 17.422], [6.445, 5.812, 19.159], [2.409, 2.21, 12.178], [5.444, 0.689, 14.977]]}, "run_times": ["melt and quench of 2 cells with the learned potential PET-MAD, 64 runs (164 atoms): 2,254 to 5,695 s each on 4 vCPUs (AMD EPYC, Intel Xeon).", "r²SCAN relaxation, 128 runs (164 atoms): 129 to 1,368 s each on 16 vCPUs (AMD EPYC, Intel Xeon).", "HSE06 single point, 4 runs (164 atoms): 398 to 776 s each on 16 vCPUs (AMD EPYC)."]}